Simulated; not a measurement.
{"formula": "VSbF2", "space_group": "C2/m", "property": "magnetic ground state among collinear orders", "method": {"name": "r²SCAN+U+rVV10 (U = 1 eV on V)", "program": "dft", "known_error": "On oxides and halides with a U in our tests, it told rightly whether a magnet has a net moment or is an antiferromagnet in 158 of 184, missed measured ordered moments by 0.3 μB on average, and gave an order to 10 of 11 that really have none. Its competing phases and elements may have used one too. Put on one zero, their energies agreed within 0.13 meV per atom in nine of ten, but about one magnetic run in fifty ended in another state."}, "notes": ["The moments are spins alone, and a site's is that within a sphere whose radius is about 0.4 of its atom's shortest bond.", "The values with spin–orbit coupling rest on a further run, with no atom moved and the spins started along c. All the others leave it out.", "With a U, an order of the d orbitals can distort a crystal far more than it really does."], "caution": "Some of these results are doubtful; see the notes after them.", "structure": {"cell": {"a": 5.41, "b": 3.229, "c": 8.44, "beta": 91.14}, "sites": [["V", "2a", 0, 0, 0], ["Sb", "2c", 0, 0, 0.5], ["F", "4i", 0.3419, 0, 0.1158]], "relaxed_in": "r²SCAN+U+rVV10 (U = 1 eV on V)", "starting_structure": "a calculated one from the Alexandria database"}, "values": {"magnetic_order": "antiferromagnetic", "kind_of_order_is_decided_in_this_method": true, "net_moment_μB_per_formula_unit": 0.0, "site_moments_μB": {"V": [2.24, -2.24]}, "with_spin_orbit": {"sizes_of_spin_moments_μB": {"V": 2.24}}, "without_it_on_the_same_k_points": {"sizes_of_spin_moments_μB": {"V": 2.24}}, "list_of_orders": [{"order": "spins opposed in all of the V–V pairs at 3.15 Å and none at 8.44 Å", "energy_meV_per_magnetic_atom": -35}, {"order": "the ground state's order (spins opposed in all of the V–V pairs at 3.15 Å and all at 8.44 Å)", "energy_meV_per_magnetic_atom": -29}, {"order": "spins opposed in half of the V–V pairs at 3.15 Å and none at 8.44 Å", "energy_meV_per_magnetic_atom": -17.5}, {"order": "parallel spins", "energy_meV_per_magnetic_atom": 0}]}, "ground_state": {"method": "r²SCAN+U+rVV10", "program": "dft", "energy_above_hull_meV_per_atom": 294}, "notes_on_the_results": {"notes": ["By their coarse meshes of k-points, the list's energies can be several meV off.", "The crystal's relaxation began in space group R-3m with 4 atoms in the primitive cell, and didn't keep that symmetry.", "Spins are opposed in all of the V–V pairs at 3.15 Å and in none at 3.23 Å.", "No state is clearly lower than this one, of those found from 19 collinear starts. The list's distances and energies, per V, are from rougher runs with fewer k-points, on one structure close to the final one. With the two compared states relaxed and with the full k-points, this state lies 17.8 meV per V below parallel spins. With the full k-points, and relaxed, the order that promised the most (at −35 in the rougher runs) lies 1.1 meV per V below this state. The list leaves out further states, from +0.1 up.", "Parallel spins gain 46 meV per V by a distortion that changes the crystal's symmetry, to which an opposed order led, and the comparison allows for that.", "The electrons with a U may settle in several states, and this is the lowest that a search found in this cell. The orbitals with a U have less symmetry than the starting structure, and the atoms were free to follow.", "The crystal comes out as a metal with its U, which suits insulators: a U favours moments, and an order of charges or orbitals that would open a gap can be missed."]}}